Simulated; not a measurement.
{"formula": "VMnB4", "space_group": "P6/mmm", "property": "relaxed structure and formation energy", "method": {"name": "r²SCAN", "program": "dft", "known_error": "On magnetic metals in our tests, it missed measured formation enthalpies by 0.08 eV per atom and volumes by 2% on average. Its competing phases and elements may have used any of our builds. Put on one zero, their energies agreed within 0.13 meV per atom in nine of ten, but about one magnetic run in fifty ended in another state."}, "notes": ["A learned potential took the relaxation's first steps, and DFT finished it. No distortion of lower symmetry was looked for, except any that an order of spins or orbitals brings, so the crystal may be unstable against one.", "The hull is built from a list of measured and predicted phases of these elements, in the same method. Most of those were relaxed by a learned potential and then loosely by DFT, which in a few left the potential's cell as it was.", "In our tests the cohesive energies of 22 transition metals missed by 0.4 eV per atom on average, and a compound carries its elements' errors in proportion.", "The states at the Fermi level are averaged over about 0.1 eV.", "The formation energy is relative to bcc V, antiferromagnetic δ-Mn (lower in r²SCAN than its usual form) and α-rhombohedral B.", "Our list of phases has no other structure of this formula, so none was compared.", "r²SCAN can give a metal moments that are too large, or that the real one lacks, and can choose the wrong order."], "structure": {"cell": {"a": 2.983, "c": 6.044}, "sites": [["V", "1a", 0, 0, 0], ["Mn", "1b", 0, 0, 0.5], ["B", "4h", "1/3", "2/3", 0.2501]], "relaxed_in": "r²SCAN", "before_relaxation": {"source": "a calculated one from the Open Quantum Materials Database", "space_group": "P6/mmm", "cell": {"a": 2.987, "c": 5.988}, "sites": [["V", "1a", 0, 0, 0], ["Mn", "1b", 0, 0, 0.5], ["B", "4h", "1/3", "2/3", 0.2524]]}}, "values": {"formation_energy_eV_per_atom": -0.545, "energy_above_hull_meV_per_atom": 24, "cohesive_energy_eV_per_atom": 5.99, "band_gap_eV": 0.0, "states_at_fermi_level_per_eV_per_atom": 0.3, "unenhanced_sommerfeld_coefficient_mJ_per_K2_per_mol_of_atoms": 0.7, "density_g_per_cm3": 5.31, "volume_Å3_per_atom": 7.77, "magnetic_order": "ferrimagnetic", "kind_of_order_is_decided_in_this_method": true, "net_moment_μB_per_formula_unit": 2.18, "dimensions_of_bonding": 3, "is_polar": false, "nearest_neighbours_Å": {"B–B": 1.72, "Mn–B": 2.29, "V–B": 2.29}, "neighbours": {"V": "12 B at 2.29 Å, 6 V at 2.98 Å and 2 Mn at 3.02 Å", "Mn": "12 B at 2.29 Å, 6 Mn at 2.98 Å and 2 V at 3.02 Å", "B": "3 B at 1.72 Å, 3 Mn at 2.29 Å and 3 V at 2.29 Å"}, "lowest_mixture_of_other_formulas": [{"formula": "VMnB3", "space_group": "Cmcm", "share_of_atoms": 0.556, "formation_energy_eV_per_atom": -0.674, "structure_is_by_analogy": true}, {"formula": "MnB4", "space_group": "Pnnm", "share_of_atoms": 0.278, "formation_energy_eV_per_atom": -0.236, "structure_is_from": "the Materials Project"}, {"formula": "VB2", "space_group": "P6/mmm", "share_of_atoms": 0.167, "formation_energy_eV_per_atom": -0.774, "structure_is_from": "the Materials Project"}], "energy_above_that_mixture_meV_per_atom": 24}, "notes_on_the_results": {"notes": ["The relaxed crystal is itself among the listed phases, one from OQMD.", "Its electrons could fill whole bands, but these overlap the next by at least 1.60 eV."]}, "run_times": {"relaxation_and_ground_state": ["The learned potential PET-OMat, first guess at the structure, which DFT may not use (6 atoms): 12 s on 4 vCPUs (AMD EPYC).", "r²SCAN single point, 6 runs (6 atoms, spin-polarised): from 7 s (256 k-points) to 74 s (1,568 k-points, light settings) on 4 vCPUs (AMD EPYC), summing to 4.5 min.", "r²SCAN relaxation (6 atoms, 1,029 k-points, spin-polarised, 7 steps): 14 s on 4 vCPUs (AMD EPYC).", "r²SCAN relaxation, 3 runs (spin-polarised): from 8 s (12 atoms, 441 k-points, 6 steps) to 26 s (24 atoms, 578 k-points, 5 steps) on 16 vCPUs (AMD EPYC), summing to 54 s.", "r²SCAN single point, 10 runs: from 5 s (6 atoms, 1,183 k-points, light settings) to 13 s (12 atoms, 676 k-points, spin-polarised, light settings) on 4 vCPUs (AMD EPYC), summing to 86 s.", "r²SCAN single point, 9 runs (spin-polarised): from 7 s (12 atoms, 686 k-points, light settings) to 18 s (24 atoms, 384 k-points, light settings) on 16 vCPUs (AMD EPYC), summing to 1.7 min.", "r²SCAN single point with band energies (6 atoms, 2,312 k-points, bands at 330 k-points, spin-polarised): 8 s on 16 vCPUs (AMD EPYC).", "Together these used 68 vCPU-minutes."]}}